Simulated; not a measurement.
{"material": "Pm-3m Sc₃InN(110) on I4/mcm CuAl₂(211)", "family": "joints between two conductors", "design": {"substrate": "CuAl2", "film": "Sc3InN", "fit": 1}, "method": "One abrupt interface between two stoichiometric slabs in vacuum, at 0 K, with the film strained to the substrate. Indices are on the axes of each space group's standard setting. Each crystal was relaxed beforehand in r²SCAN+rVV10 in VASP. The learned potential PET-MAD ranked its faces and endings, and with D3 chose the arrangement, and but for magnetic metals and some other magnets set the film's thinning and inner displacements and each slab's far face, which DFT holds as they are. r²SCAN+rVV10 in our DFT code (PAW, 480 eV, dipole correction) relaxed up to 6 Å on each side of the interface, and the same atoms of each slab alone, for up to three pairs of endings. The values are those of the pair with the highest work of separation less the cost of its two cuts, which is the potential's less what the bare slabs gain in DFT.", "check_against_measurements": {"summary": "The works were compared with published values for 30 pairs. The 6 pairs of solid elements, whose values rest on estimated surface energies, were 0.27 J/m² off (root mean square), but the 24 of a metal on a carbide, nitride or boride, mostly measured as liquid drops and then raised by 28% (the median by which the solid metals' calculated surface energies exceed their liquids' measured surface tensions), were 1.3 J/m² too high on average, and their differences hardly beat predicting none (1.15 against 1.26 J/m²). The work functions of 41 faces, nearly all of elements, were 0.31 eV off, and 0.11 eV too low on average. Works between other compounds, and the distance, are unchecked. About a fifth of the library was added after this comparison: most of its magnets, ordered alloys and semimetals, every crystal of over 24 atoms, and those with Pr, Nd or a noble gas.", "properties": {"work of separation": {"bar": "missed, with an error in a change of 1.18 J/m², against a bar of 0.45 and 1.44 for predicting no change", "least_change_taken_as_resolved": "1.45 J/m²"}, "contact potential": {"bar": "missed, with an error in a change of 0.41 eV, against a bar of 0.30 and 0.82 for predicting no change", "least_change_taken_as_resolved": "0.45 eV"}}}, "warnings": ["Nothing tests how far the two crystals would react in time, or whether this interface could be grown. Other faces, endings or oxygen contents can give very different values."], "caution": "Some of these results are doubtful; see the notes after them.", "substrate": {"formula": "CuAl2", "space_group": "I4/mcm", "lattice_lengths_A": [5.99, 5.99, 4.791], "face": "(211)", "cells_in_the_ending": 1, "outer_planes_before_relaxing": "CuAl, Al₂ at 0.6 Å, CuAl at 1.1 Å, CuAl at 2.4 Å", "on_the_relaxed_bare_face": "each element's outermost atom lies at a depth of 0.0 Å for Cu and 0.4 Å for Al", "bare_work_function_eV": 4.23}, "film": {"formula": "Sc3InN", "space_group": "Pm-3m", "lattice_lengths_A": [4.453, 4.453, 4.453], "face": "(110)", "cells_in_the_ending": 1, "outer_planes_before_relaxing": "Sc, ScInN at 1.6 Å (the cut goes through a plane of Sc₂, and leaves it partly filled, with Sc)", "on_the_relaxed_bare_face": "each element's outermost atom lies at a depth of 0.0 Å for Sc, 1.4 Å for N and 1.4 Å for In", "note": "The lattice lengths are the unstrained crystal's, and the bare levels the strained film's.", "bare_work_function_eV": 2.89}, "fit": "4 cells of Sc₃InN(110) on 3 of CuAl₂(211), with [1-11] along [01-1], in 110.3 Å² and 170 atoms; the film is strained by −0.5% and −1.2% in the plane and +0.6% along its normal", "values": {"work_of_separation_J_per_m2": 2.22, "shortest_distance_across_A": 2.67, "contact_potential_eV": -1.33}, "standard_errors": {}, "definitions": {"work_of_separation_J_per_m2": "The energy to part the interface into two relaxed slabs, with the film still strained.", "shortest_distance_across_A": "The shortest distance between an atom of the substrate and one of the film.", "contact_potential_eV": "The film's work function less the substrate's, on the bare faces that join."}, "search": ["the learned potential PET-MAD, with D3's dispersion, relaxed 32 placings, and has a work of separation of 2.33 J/m² for this one", "CuAl₂ ends, before relaxing and in one cell of its face, in CuAl, Al₂ at 0.6 Å, CuAl at 1.1 Å, CuAl at 2.4 Å", "Sc₃InN ends, before relaxing and in one cell of its face, in Sc, ScInN at 1.6 Å (the cut goes through a plane of Sc₂, and leaves it partly filled, with Sc)"], "other_endings": [], "bonding": "shortest distance across 2.67 Å (Sc–Cu, the film's atom first); contacts within 1.17 times their covalent radii and 0.7 Å of both atoms' shortest: Sc–Cu 10.9 per nm² at 2.67–3.47 Å, Sc–Al 18.1 per nm² at 2.70–3.40 Å, In–Cu 1.8 per nm² at 2.81–2.93 Å, In–Al 1.8 per nm² at 3.00–3.01 Å", "structure": {"cell_A": [[-1.328, 7.555, 0.0], [-14.598, 0.0, 0.0], [0.0, 0.0, 38.4]], "symbols": "Cu Al Al Al Al Cu Cu Al Al Al Al Cu Cu Al Al Al Al Cu Cu Al Al Al Al Cu Cu Al Al Al Al Cu Cu Al Al Al Al Cu Cu Al Al Al Al Cu Cu Al Al Al Al Cu Cu Al Al Al Al Cu Cu Al Al Al Al Cu Cu Al Al Al Al Cu Cu Al Al Al Al Cu Cu Al Al Al Al Cu Cu Al Al Al Al Cu Cu Al Al Al Al Cu Sc Sc In N Sc Sc Sc In N Sc Sc Sc In N Sc Sc Sc In N Sc Sc Sc In N Sc Sc Sc In N Sc Sc Sc In N Sc Sc Sc In N Sc Sc Sc In N Sc Sc Sc In N Sc Sc Sc In N Sc Sc Sc In N Sc Sc Sc In N Sc Sc Sc In N Sc Sc Sc In N Sc Sc Sc In N Sc", "substrate_atoms": 90, "positions_from_the_learned_potential_A": [[-7.81, 7.14, 7.27], [-8.92, 3.02, 7.64], [-6.76, 5.01, 7.83], [-8.95, 0.11, 7.72], [-6.51, 1.86, 8.05], [-9.19, 5.42, 8.27], [-5.54, 3.69, 9.54], [-8.02, 7.13, 9.76], [-9.19, 1.49, 10.07], [-7.99, 4.08, 10.18], [-10.51, 6.04, 10.44], [-6.74, 1.94, 10.67], [-7.95, 0.22, 11.86], [-5.52, 3.68, 12.07], [-8.04, 5.61, 12.36], [-5.53, 0.65, 12.47], [-8.03, 2.6, 12.79], [-10.47, 6.02, 12.99], [-6.85, 4.35, 14.22], [-7.9, 0.24, 14.33], [-5.6, 2.06, 14.73], [-9.25, 4.82, 14.96], [-6.9, 6.74, 15.15], [-8.01, 2.59, 15.36], [-8.98, 0.52, 16.51], [-6.93, 4.49, 16.82], [-9.6, 5.61, 17.66], [-6.65, 1.7, 17.18], [-9.47, 2.86, 17.37], [-7.52, 6.88, 17.72], [-2.94, 7.14, 7.27], [-4.05, 3.02, 7.64], [-1.9, 5.01, 7.83], [-4.08, 0.11, 7.72], [-1.64, 1.86, 8.05], [-4.33, 5.42, 8.27], [-0.67, 3.69, 9.54], [-3.15, 7.13, 9.76], [-4.32, 1.49, 10.07], [-3.12, 4.08, 10.18], [-5.64, 6.04, 10.44], [-1.88, 1.94, 10.67], [-3.08, 0.22, 11.86], [-0.66, 3.68, 12.07], [-3.17, 5.61, 12.36], [-0.66, 0.65, 12.47], [-3.17, 2.56, 12.76], [-5.63, 6.04, 13.0], [-1.92, 4.24, 14.09], [-3.1, 0.31, 14.33], [-0.72, 2.11, 14.81], [-4.38, 4.44, 14.5], [-2.02, 6.74, 15.04], [-3.19, 2.49, 15.41], [-4.35, 0.79, 16.79], [-1.99, 4.37, 16.46], [-4.35, 6.22, 16.39], [-1.9, 1.4, 17.44], [-4.35, 3.33, 17.63], [-2.28, 6.59, 17.55], [-12.68, 7.14, 7.27], [-13.79, 3.02, 7.64], [-11.63, 5.01, 7.83], [-13.82, 0.11, 7.72], [-11.38, 1.86, 8.05], [-14.06, 5.42, 8.27], [-10.4, 3.69, 9.54], [-12.89, 7.13, 9.76], [-14.05, 1.49, 10.07], [-12.86, 4.08, 10.18], [-15.37, 6.04, 10.44], [-11.61, 1.94, 10.67], [-12.81, 0.22, 11.86], [-10.39, 3.68, 12.07], [-12.9, 5.61, 12.36], [-10.4, 0.65, 12.47], [-12.91, 2.58, 12.82], [-15.34, 6.04, 13.0], [-11.68, 4.3, 14.22], [-12.8, 0.22, 14.36], [-10.35, 2.22, 14.62], [-14.11, 4.75, 14.85], [-11.69, 6.6, 15.08], [-12.87, 2.55, 15.43], [-14.07, 0.79, 16.65], [-11.89, 4.42, 16.83], [-14.38, 6.07, 17.27], [-11.53, 0.8, 16.6], [-14.27, 3.21, 17.47], [-11.92, 6.64, 18.02], [-6.82, 3.29, 31.13], [-8.03, 5.91, 29.97], [-9.37, 3.06, 29.75], [-6.14, 4.75, 29.84], [-8.05, 0.68, 28.43], [-6.73, 3.5, 28.17], [-9.42, 2.94, 26.69], [-8.07, 5.82, 26.71], [-7.42, 2.01, 26.69], [-6.77, 3.42, 25.13], [-8.09, 0.58, 25.13], [-8.1, 5.77, 23.53], [-9.41, 2.98, 23.55], [-6.1, 4.86, 23.55], [-8.01, 0.67, 22.07], [-6.71, 3.49, 21.84], [-9.33, 3.18, 20.3], [-8.04, 5.94, 20.37], [-7.46, 1.99, 20.52], [-8.37, 0.6, 19.13], [-2.84, 1.4, 31.13], [-4.05, 4.02, 29.97], [-5.39, 1.17, 29.75], [-2.16, 2.87, 29.84], [-5.39, 6.35, 28.43], [-2.75, 1.61, 28.17], [-5.44, 1.05, 26.69], [-4.09, 3.93, 26.71], [-3.44, 0.12, 26.69], [-2.78, 1.53, 25.13], [-5.44, 6.25, 25.13], [-4.11, 3.9, 23.57], [-5.41, 1.09, 23.56], [-2.12, 2.95, 23.56], [-5.41, 6.36, 22.01], [-2.76, 1.61, 21.81], [-5.36, 1.24, 19.93], [-4.1, 3.98, 20.54], [-3.46, 0.08, 20.44], [-5.28, 6.16, 18.97], [-14.79, 7.06, 31.13], [-14.66, 2.13, 29.97], [-2.73, 6.84, 29.75], [-12.77, 0.98, 29.84], [-1.41, 4.46, 28.43], [-14.69, 7.27, 28.17], [-2.79, 6.72, 26.69], [-14.71, 2.04, 26.71], [-15.39, 5.79, 26.69], [-14.73, 7.19, 25.13], [-1.46, 4.36, 25.13], [-14.74, 1.99, 23.55], [-2.78, 6.76, 23.55], [-12.74, 1.07, 23.58], [-1.38, 4.45, 22.08], [-14.68, 7.25, 21.88], [-2.61, 6.98, 20.18], [-14.66, 2.14, 20.44], [-15.4, 5.76, 20.54], [-1.62, 4.33, 19.14], [-10.81, 5.18, 31.13], [-10.68, 0.24, 29.97], [-13.35, 4.95, 29.75], [-10.12, 6.64, 29.84], [-12.03, 2.57, 28.43], [-10.71, 5.38, 28.17], [-13.4, 4.83, 26.69], [-10.73, 0.15, 26.71], [-11.41, 3.9, 26.69], [-10.75, 5.3, 25.13], [-12.07, 2.47, 25.13], [-10.74, 0.12, 23.58], [-13.37, 4.86, 23.58], [-10.07, 6.73, 23.56], [-12.06, 2.56, 22.03], [-10.74, 5.4, 21.83], [-13.28, 4.98, 19.97], [-10.75, 0.17, 20.59], [-11.43, 3.82, 20.47], [-11.93, 2.3, 18.97]], "relaxed_positions_A": [[-7.81, 7.14, 7.27], [-8.92, 3.02, 7.64], [-6.76, 5.01, 7.83], [-8.95, 0.11, 7.72], [-6.51, 1.86, 8.05], [-9.19, 5.42, 8.27], [-5.54, 3.69, 9.54], [-8.02, 7.13, 9.76], [-9.19, 1.49, 10.07], [-7.99, 4.08, 10.18], [-10.51, 6.04, 10.44], [-6.74, 1.94, 10.67], [-7.95, 0.22, 11.86], [-5.52, 3.68, 12.07], [-8.04, 5.61, 12.36], [-5.53, 0.65, 12.47], [-8.03, 2.58, 12.79], [-10.45, 6.02, 12.98], [-6.85, 4.34, 14.21], [-7.84, 0.24, 14.32], [-5.6, 2.1, 14.73], [-9.25, 4.83, 15.03], [-6.84, 6.73, 15.17], [-8.03, 2.58, 15.35], [-8.92, 0.48, 16.5], [-6.94, 4.48, 16.83], [-9.63, 5.48, 17.87], [-6.64, 1.68, 17.17], [-9.47, 2.85, 17.35], [-7.58, 6.83, 17.64], [-2.94, 7.14, 7.27], [-4.05, 3.02, 7.64], [-1.9, 5.01, 7.83], [-4.08, 0.11, 7.72], [-1.64, 1.86, 8.05], [-4.33, 5.42, 8.27], [-0.67, 3.69, 9.54], [-3.15, 7.13, 9.76], [-4.32, 1.49, 10.07], [-3.12, 4.08, 10.18], [-5.64, 6.04, 10.44], [-1.88, 1.94, 10.67], [-3.08, 0.22, 11.86], [-0.66, 3.68, 12.07], [-3.17, 5.61, 12.36], [-0.66, 0.65, 12.47], [-3.18, 2.59, 12.74], [-5.63, 6.04, 12.99], [-1.94, 4.27, 14.09], [-3.08, 0.35, 14.28], [-0.7, 2.15, 14.8], [-4.41, 4.51, 14.57], [-1.98, 6.79, 15.04], [-3.18, 2.53, 15.39], [-4.35, 0.84, 16.75], [-1.98, 4.41, 16.46], [-4.25, 6.39, 16.37], [-1.87, 1.43, 17.4], [-4.38, 3.33, 17.6], [-2.23, 6.64, 17.59], [-12.68, 7.14, 7.27], [-13.79, 3.02, 7.64], [-11.63, 5.01, 7.83], [-13.82, 0.11, 7.72], [-11.38, 1.86, 8.05], [-14.06, 5.42, 8.27], [-10.4, 3.69, 9.54], [-12.89, 7.13, 9.76], [-14.05, 1.49, 10.07], [-12.86, 4.08, 10.18], [-15.37, 6.04, 10.44], [-11.61, 1.94, 10.67], [-12.81, 0.22, 11.86], [-10.39, 3.68, 12.07], [-12.9, 5.61, 12.36], [-10.4, 0.65, 12.47], [-12.91, 2.58, 12.82], [-15.35, 6.04, 13.0], [-11.67, 4.33, 14.2], [-12.79, 0.24, 14.35], [-10.35, 2.24, 14.6], [-14.1, 4.76, 14.84], [-11.69, 6.64, 15.04], [-12.83, 2.57, 15.43], [-14.05, 0.84, 16.64], [-11.89, 4.48, 16.78], [-14.37, 6.11, 17.27], [-11.5, 0.81, 16.6], [-14.27, 3.28, 17.41], [-11.89, 6.66, 18.0], [-6.84, 3.32, 31.13], [-8.05, 5.94, 29.98], [-9.38, 3.09, 29.76], [-6.15, 4.79, 29.84], [-8.06, 0.72, 28.44], [-6.74, 3.53, 28.18], [-9.44, 2.98, 26.69], [-8.09, 5.85, 26.71], [-7.44, 2.04, 26.7], [-6.78, 3.45, 25.13], [-8.11, 0.61, 25.13], [-8.11, 5.8, 23.53], [-9.43, 3.01, 23.56], [-6.12, 4.89, 23.55], [-8.04, 0.69, 22.07], [-6.73, 3.49, 21.88], [-9.36, 3.16, 20.34], [-8.05, 5.92, 20.38], [-7.47, 2.0, 20.52], [-8.37, 0.59, 19.12], [-2.86, 1.43, 31.13], [-4.06, 4.05, 29.98], [-5.4, 1.2, 29.76], [-2.17, 2.9, 29.84], [-5.41, 6.38, 28.44], [-2.76, 1.64, 28.18], [-5.46, 1.09, 26.69], [-4.11, 3.96, 26.71], [-3.46, 0.15, 26.7], [-2.8, 1.56, 25.13], [-5.46, 6.28, 25.13], [-4.13, 3.93, 23.55], [-5.43, 1.11, 23.56], [-2.14, 2.98, 23.56], [-5.45, 6.36, 21.97], [-2.8, 1.63, 21.83], [-5.41, 1.23, 19.98], [-4.12, 4.0, 20.52], [-3.47, 0.11, 20.43], [-5.26, 6.2, 18.87], [-14.8, 7.1, 31.13], [-14.68, 2.16, 29.98], [-2.75, 6.87, 29.76], [-12.79, 1.01, 29.84], [-1.43, 4.49, 28.44], [-14.71, 7.31, 28.18], [-2.8, 6.75, 26.69], [-14.72, 2.07, 26.71], [-15.4, 5.82, 26.7], [-14.75, 7.22, 25.13], [-1.47, 4.39, 25.13], [-14.75, 2.02, 23.55], [-2.8, 6.78, 23.55], [-12.75, 1.11, 23.58], [-1.41, 4.46, 22.07], [-14.7, 7.27, 21.9], [-2.67, 6.97, 20.26], [-14.68, 2.16, 20.43], [-15.41, 5.78, 20.56], [-1.64, 4.38, 19.13], [-10.82, 5.21, 31.13], [-10.7, 0.27, 29.98], [-13.37, 4.98, 29.76], [-10.13, 6.68, 29.84], [-12.05, 2.6, 28.44], [-10.72, 5.42, 28.18], [-13.42, 4.86, 26.69], [-10.74, 0.18, 26.71], [-11.42, 3.93, 26.7], [-10.76, 5.34, 25.13], [-12.09, 2.5, 25.13], [-10.76, 0.15, 23.56], [-13.39, 4.88, 23.57], [-10.09, 6.76, 23.57], [-12.09, 2.58, 22.01], [-10.76, 5.43, 21.82], [-13.32, 5.0, 19.99], [-10.77, 0.22, 20.57], [-11.45, 3.85, 20.47], [-11.93, 2.39, 18.91]], "largest_force_eV_per_A": 0.028}, "notes_on_the_results": {"warnings": ["The joined cell has rearranged, moving an atom of Al in CuAl₂ by 1.2 Å, and another search could end elsewhere."]}, "run_times": ["structure search with the learned potential PET-MAD and D3 (170 atoms): 404 s on 16 vCPUs (AMD EPYC).", "r²SCAN+rVV10 relaxation of a slab in our DFT code, 3 runs (80 to 170 atoms): 123 to 526 s each on 16 vCPUs (AMD EPYC).", "r²SCAN+rVV10 single point of a slab in our DFT code, 3 runs (80 to 170 atoms): 82 to 223 s each on 16 vCPUs (AMD EPYC, Intel Xeon)."]}